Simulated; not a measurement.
{"series": "The La–Os system: Hall coefficients", "what_changes": "the structure, and the share of Os where the formulas differ", "about": "These values are gathered from the members' own records, and the series may have further members that aren't given here. A pair of members is compared in the methods that have both. The methods disagree on it if two put it in opposite orders, each by more than any stated margin, and it's otherwise too close to tell if one is within that margin. Signs are counted likewise. A percentage is null where the mean size is within the margin. Agreement between methods doesn't show that they're right.", "quantities": [{"quantity": "the mean weak-field Hall coefficient at 295 K, for equal mean free paths, in 1e-10 m³/C", "methods_and_checks": ["Plane-wave PAW DFT, on perfect crystals at zero pressure, some of which may really be disordered, or stable only at another pressure or temperature. The main method is r²SCAN. Every method takes the main one's 0 K lattice. The transport is semiclassical, and the scattering isn't calculated: all states are assumed to have equal paths. The mean is a third of the Hall tensor's trace, and is negative for electrons. Our Hall coefficients missed their lab check, which was fixed beforehand for equal paths. In 15 nonmagnetic compounds at room temperature, two of them silicides and none an aluminide, the main method's differed from the measured ones by a median 59%, with one sign wrong, and 5 of 14 elements' signs were wrong too. For equal times the compounds' differed by 57%, with no sign wrong. With the phonons' own scattering they differed by 39%, with no sign wrong, in the 14 that gave a value. Most of the measurements are of films or were read off figures, and three doubtful ones were left out. Other studies of three of our worst misses, which we looked for only afterwards, differ from those used by up to tenfold and lie nearer to ours, so these figures may overstate our errors up to twofold."], "members": [{"member": "La3Os (Pnma)", "note": "In HSE06 the program warned of a possible lower state, with a gap or unpaired spins, though true metals can get that warning too. None was searched for. In r²SCAN its bands' parts of the mean Hall coefficient for equal paths nearly cancel, so unequal scattering could change even its sign. In r²SCAN, HSE06 and r²SCAN with spin–orbit coupling the Hall tensor's terms change sharply with energy, which our row of energies may not resolve, so at 295 K it may be 10% off or more.", "r²SCAN": -4.19, "PBEsol": -6.09, "LAK": -1.31, "HSE06": -3.13, "r²SCAN with spin–orbit coupling": -5.26}, {"member": "LaOs2 (Fd-3m)", "note": "In HSE06 the program warned of a possible lower state, with a gap or unpaired spins, though true metals can get that warning too. None was searched for.", "r²SCAN": 2.48, "PBEsol": 2.6, "LAK": 2.31, "HSE06": 2.19, "r²SCAN with spin–orbit coupling": 1.27}, {"member": "LaOs2 (P6_3/mmc)", "note": "In HSE06 the program warned of a possible lower state, with a gap or unpaired spins, though true metals can get that warning too. None was searched for. For a field along at least one axis, the Hall coefficient's sign depends on the scattering. In r²SCAN its bands' parts of the mean Hall coefficient for equal paths nearly cancel, so unequal scattering could change even its sign. In r²SCAN, PBEsol and LAK the Hall tensor's terms change sharply with energy, which our row of energies may not resolve, so at 295 K it may be 10% off or more.", "r²SCAN": -0.375, "PBEsol": -0.237, "LAK": -0.29, "HSE06": -0.504, "r²SCAN with spin–orbit coupling": -2.4}], "agreement": {"margin": 0.05, "all methods": {"on_each_member's_sign": {"agree": 3, "disagree": 0}, "on_each_pair's_order": {"agree": 3, "disagree": 0}}, "PBEsol against r²SCAN": {"on_each_member's_sign": {"agree": 3, "disagree": 0}, "on_each_pair's_order": {"agree": 3, "disagree": 0}, "mean_difference": -0.547, "mean_absolute_difference_as_percent_of_the_mean_size": 30.6, "mean_absolute_difference_in_changes_between_members_as_percent_of_their_mean_size": 30.6}, "LAK against r²SCAN": {"on_each_member's_sign": {"agree": 3, "disagree": 0}, "on_each_pair's_order": {"agree": 3, "disagree": 0}, "mean_difference": 0.932, "mean_absolute_difference_as_percent_of_the_mean_size": 44.5, "mean_absolute_difference_in_changes_between_members_as_percent_of_their_mean_size": 45.7}, "HSE06 against r²SCAN": {"on_each_member's_sign": {"agree": 3, "disagree": 0}, "on_each_pair's_order": {"agree": 3, "disagree": 0}, "mean_difference": 0.214, "mean_absolute_difference_as_percent_of_the_mean_size": 21.0, "mean_absolute_difference_in_changes_between_members_as_percent_of_their_mean_size": 20.2}, "r²SCAN with spin–orbit coupling against r²SCAN": {"on_each_member's_sign": {"agree": 3, "disagree": 0}, "on_each_pair's_order": {"agree": 3, "disagree": 0}, "mean_difference": -1.43, "mean_absolute_difference_as_percent_of_the_mean_size": 61.1, "mean_absolute_difference_in_changes_between_members_as_percent_of_their_mean_size": 14.3}}}, {"quantity": "the mean weak-field Hall coefficient at 295 K, for equal relaxation times, in 1e-10 m³/C", "methods_and_checks": ["Plane-wave PAW DFT, on perfect crystals at zero pressure, some of which may really be disordered, or stable only at another pressure or temperature. The main method is r²SCAN. Every method takes the main one's 0 K lattice. The transport is semiclassical, and the scattering isn't calculated: all states are assumed to have equal times. The mean is a third of the Hall tensor's trace, and is negative for electrons. Our Hall coefficients missed their lab check, which was fixed beforehand for equal paths. In 15 nonmagnetic compounds at room temperature, two of them silicides and none an aluminide, the main method's differed from the measured ones by a median 59%, with one sign wrong, and 5 of 14 elements' signs were wrong too. For equal times the compounds' differed by 57%, with no sign wrong. With the phonons' own scattering they differed by 39%, with no sign wrong, in the 14 that gave a value. Most of the measurements are of films or were read off figures, and three doubtful ones were left out. Other studies of three of our worst misses, which we looked for only afterwards, differ from those used by up to tenfold and lie nearer to ours, so these figures may overstate our errors up to twofold."], "members": [{"member": "La3Os (Pnma)", "note": "In HSE06 the program warned of a possible lower state, with a gap or unpaired spins, though true metals can get that warning too. None was searched for. In r²SCAN its bands' parts of the mean Hall coefficient for equal paths nearly cancel, so unequal scattering could change even its sign. In r²SCAN, HSE06 and r²SCAN with spin–orbit coupling the Hall tensor's terms change sharply with energy, which our row of energies may not resolve, so at 295 K it may be 10% off or more.", "r²SCAN": -8.58, "PBEsol": -10.5, "LAK": -5.35, "HSE06": -4.72, "r²SCAN with spin–orbit coupling": -14.6}, {"member": "LaOs2 (Fd-3m)", "note": "In HSE06 the program warned of a possible lower state, with a gap or unpaired spins, though true metals can get that warning too. None was searched for.", "r²SCAN": 1.93, "PBEsol": 2.02, "LAK": 1.38, "HSE06": 1.88, "r²SCAN with spin–orbit coupling": 0.233}, {"member": "LaOs2 (P6_3/mmc)", "note": "In HSE06 the program warned of a possible lower state, with a gap or unpaired spins, though true metals can get that warning too. None was searched for. For a field along at least one axis, the Hall coefficient's sign depends on the scattering. In r²SCAN its bands' parts of the mean Hall coefficient for equal paths nearly cancel, so unequal scattering could change even its sign. In r²SCAN, PBEsol and LAK the Hall tensor's terms change sharply with energy, which our row of energies may not resolve, so at 295 K it may be 10% off or more.", "r²SCAN": -0.5, "PBEsol": -0.663, "LAK": 0.269, "HSE06": -0.377, "r²SCAN with spin–orbit coupling": -2.11}], "agreement": {"margin": 0.05, "all methods": {"on_each_member's_sign": {"agree": 2, "disagree": 1}, "on_each_pair's_order": {"agree": 3, "disagree": 0}}, "PBEsol against r²SCAN": {"on_each_member's_sign": {"agree": 3, "disagree": 0}, "on_each_pair's_order": {"agree": 3, "disagree": 0}, "mean_difference": -0.664, "mean_absolute_difference_as_percent_of_the_mean_size": 19.7, "mean_absolute_difference_in_changes_between_members_as_percent_of_their_mean_size": 19.1}, "LAK against r²SCAN": {"on_each_member's_sign": {"agree": 2, "disagree": 1}, "on_each_pair's_order": {"agree": 3, "disagree": 0}, "mean_difference": 1.15, "mean_absolute_difference_as_percent_of_the_mean_size": 41.3, "mean_absolute_difference_in_changes_between_members_as_percent_of_their_mean_size": 36.0}, "HSE06 against r²SCAN": {"on_each_member's_sign": {"agree": 3, "disagree": 0}, "on_each_pair's_order": {"agree": 3, "disagree": 0}, "mean_difference": 1.31, "mean_absolute_difference_as_percent_of_the_mean_size": 36.6, "mean_absolute_difference_in_changes_between_members_as_percent_of_their_mean_size": 37.2}, "r²SCAN with spin–orbit coupling against r²SCAN": {"on_each_member's_sign": {"agree": 3, "disagree": 0}, "on_each_pair's_order": {"agree": 3, "disagree": 0}, "mean_difference": -3.11, "mean_absolute_difference_as_percent_of_the_mean_size": 84.7, "mean_absolute_difference_in_changes_between_members_as_percent_of_their_mean_size": 42.0}}}, {"quantity": "the transverse magnetoresistance at 295 K, in 10 T and for a path of 10 nm, in %", "methods_and_checks": ["Plane-wave PAW DFT, on perfect crystals at zero pressure, some of which may really be disordered, or stable only at another pressure or temperature. The main method is r²SCAN. Every method takes the main one's 0 K lattice. The transport is semiclassical, and the scattering isn't calculated: all states are assumed to have equal paths. It's a mean over three axes at right angles, and has no lab check."], "members": [{"member": "La3Os (Pnma)", "note": "In HSE06 the program warned of a possible lower state, with a gap or unpaired spins, though true metals can get that warning too. None was searched for.", "r²SCAN": 7.3, "PBEsol": 7.1, "LAK": 7.1, "HSE06": 7.2, "r²SCAN with spin–orbit coupling": 5.8}, {"member": "LaOs2 (Fd-3m)", "note": "In HSE06 the program warned of a possible lower state, with a gap or unpaired spins, though true metals can get that warning too. None was searched for.", "r²SCAN": 1.7, "PBEsol": 1.9, "LAK": 1.6, "HSE06": 1.3, "r²SCAN with spin–orbit coupling": 1.2}, {"member": "LaOs2 (P6_3/mmc)", "note": "In HSE06 the program warned of a possible lower state, with a gap or unpaired spins, though true metals can get that warning too. None was searched for.", "r²SCAN": 2.5, "PBEsol": 2.2, "LAK": 2.4, "HSE06": 2.9, "r²SCAN with spin–orbit coupling": 1.4}], "agreement": {"margin": 0.01, "all methods": {"on_each_member's_sign": {"agree": 3, "disagree": 0}, "on_each_pair's_order": {"agree": 3, "disagree": 0}}, "PBEsol against r²SCAN": {"on_each_member's_sign": {"agree": 3, "disagree": 0}, "on_each_pair's_order": {"agree": 3, "disagree": 0}, "mean_difference": -0.1, "mean_absolute_difference_as_percent_of_the_mean_size": 6.1, "mean_absolute_difference_in_changes_between_members_as_percent_of_their_mean_size": 8.9}, "LAK against r²SCAN": {"on_each_member's_sign": {"agree": 3, "disagree": 0}, "on_each_pair's_order": {"agree": 3, "disagree": 0}, "mean_difference": -0.133, "mean_absolute_difference_as_percent_of_the_mean_size": 3.5, "mean_absolute_difference_in_changes_between_members_as_percent_of_their_mean_size": 1.8}, "HSE06 against r²SCAN": {"on_each_member's_sign": {"agree": 3, "disagree": 0}, "on_each_pair's_order": {"agree": 3, "disagree": 0}, "mean_difference": -0.0333, "mean_absolute_difference_as_percent_of_the_mean_size": 7.8, "mean_absolute_difference_in_changes_between_members_as_percent_of_their_mean_size": 14.3}, "r²SCAN with spin–orbit coupling against r²SCAN": {"on_each_member's_sign": {"agree": 3, "disagree": 0}, "on_each_pair's_order": {"agree": 3, "disagree": 0}, "mean_difference": -1.03, "mean_absolute_difference_as_percent_of_the_mean_size": 27.0, "mean_absolute_difference_in_changes_between_members_as_percent_of_their_mean_size": 17.9}}}]}